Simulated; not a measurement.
{"formula": "C7H10B2O5", "space_group": "P-1", "property": "Bader charges", "method": {"name": "r²SCAN+rVV10, with Bader's analysis of the density", "program": "our DFT code", "known_error": "In our tests on over 100 crystals, our DFT code's and VASP's mean charges of an element differed by 0.01 e in the median, and by about 0.3 e at most, in perchlorates, where our DFT code's match a calculation with all the electrons."}, "notes": ["Sites are numbered by element in the order of the structure's list, and are given only where an element's atoms differ by 0.05 e or more.", "A Bader charge is not an oxidation state: in a salt it's usually smaller, and in an alloy it also counts how the atoms share the space.", "Our own script averages the atoms' charges, and gives any maximum of the density on a bond between two like atoms of a non-metal or metalloid to those atoms.", "The remaining notes are on the crystal's structure and ground state.", "In a crystal of molecules, the gap in r²SCAN+rVV10 was typically 35 to 45% narrower than by G₀W₀ in our tests."], "structure": {"cell": {"a": 4.961, "b": 7.542, "c": 12.198, "alpha": 77.94, "beta": 80.51, "gamma": 77.41}, "sites": [["C", "2i", 0.0438, 0.0199, 0.2955], ["C", "2i", 0.0696, 0.8726, 0.2392], ["C", "2i", 0.1002, 0.1282, 0.8417], ["C", "2i", 0.163, 0.8255, 0.7332], ["C", "2i", 0.1739, 0.5678, 0.3413], ["C", "2i", 0.3056, 0.9705, 0.8656], ["C", "2i", 0.3365, 0.8197, 0.8127], ["H", "2i", 0.0155, 0.5248, 0.3058], ["H", "2i", 0.0873, 0.6092, 0.4226], ["H", "2i", 0.1885, 0.7101, 0.6897], ["H", "2i", 0.2389, 0.4176, 0.9951], ["H", "2i", 0.3076, 0.1455, 0.5], ["H", "2i", 0.3491, 0.4532, 0.3518], ["H", "2i", 0.3447, 0.633, 0.0932], ["H", "2i", 0.443, 0.9653, 0.9272], ["H", "2i", 0.4661, 0.7891, 0.3581], ["H", "2i", 0.4979, 0.6999, 0.8328], ["B", "2i", 0.0639, 0.2913, 0.9072], ["B", "2i", 0.2296, 0.016, 0.3885], ["O", "2i", 0.175, 0.1582, 0.4459], ["O", "2i", 0.1874, 0.5928, 0.0737], ["O", "2i", 0.2772, 0.718, 0.265], ["O", "2i", 0.2866, 0.3208, 0.9484], ["O", "2i", 0.4481, 0.8715, 0.4118]], "relaxed_in": "r²SCAN+rVV10", "starting_structure": "a measured one from the Crystallography Open Database"}, "values": {"mean_charges_e": {"C": -0.08, "H": 0.29, "B": 2.3, "O": -1.39}, "charges_of_unlike_sites_e": {"C1": -0.61, "C2": 0.42, "C3": -0.65, "C4": -0.04, "C5": 0.44, "C6": -0.05, "C7": -0.03, "H1": 0.03, "H2": 0.05, "H3": 0.04, "H4": 0.64, "H5": 0.64, "H6": 0.06, "H7": 0.65, "H8": 0.07, "H9": 0.63, "H10": 0.05, "O1": -1.46, "O2": -1.45, "O3": -1.16, "O4": -1.45, "O5": -1.43}, "mean_basin_volumes_Å3": {"C": 11.0, "H": 4.7, "B": 2.0, "O": 16.5}}, "ground_state": {"method": "r²SCAN+rVV10", "program": "our DFT code", "energy_above_hull_meV_per_atom": 207, "magnetic_order": "none"}, "notes_on_the_results": {"notes": ["The basins leave out 2% of the cell, where the density is under 0.001 electrons per bohr³.", "The remaining notes are on the crystal's structure and ground state.", "Its volume ends 5% smaller than in the measured structure from which it began. The calculation leaves out thermal and zero-point expansion."]}, "run_times": {"this_property": ["Our DFT code, r²SCAN+rVV10 single point with Bader charges (48 atoms, 112 k-points): 37 s on 16 vCPUs (AMD EPYC)."]}}